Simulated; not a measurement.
{"formula": "Y5Cu2Sn", "space_group": "I4/mcm", "property": "orbital make-up of the electronic states", "method": {"name": "r²SCAN, with Löwdin's projections of the states", "program": "our DFT code", "known_error": "In our tests on 61 crystals, our DFT code and VASP agreed within 0.05 eV on a centre and 1 point on a share nine times in ten, but another choice of orbitals often changes a share by 10 to 60% of itself, and typically moves a centre by 0.1 eV, or by 0.3 for an early metal's d and 0.7 for a metal's p."}, "notes": ["Our DFT code projects the states on free atoms' orbitals, made orthogonal by Löwdin's method, and our own script averages over energy, so counts and shares are approximate.", "A shell's centre is the mean energy of the middle 80% of its filled states, over all its element's atoms, and its marks are the means around their 10% and 90% points. Its count includes its share of the bonds, so a formally empty shell has one too.", "Energies are from the Fermi level, and states are counted down to −12 eV, or −17 for Y 4d, Sn 5s and Sn 5p. A shell may have gaps between its marks, so its centre is a mean and needn't be a level. Weight in a distant band can pull a mark far out, and the centre too.", "Densities of states are of both spins, and are converged to about 5%, except beside narrow peaks and in dips. Those at the Fermi level are averaged over about 0.1 eV, so beside a steep edge they take in its tail.", "The rest of the states lies in shells that aren't named, such as most elements' outer s, or in no orbital, as between the atoms. Most metals' empty p shells aren't projected on, so their neighbours' counts and shares take in part of that weight.", "The d shell of Y is wide enough to take in part of the neighbours' states, so its weight in the filled states and at the Fermi level can be too high.", "These states are calculated without spin–orbit coupling, which would split Sn 5p."], "caution": "The crystal's structure or ground state is in some doubt; see the notes after the results.", "structure": {"cell": {"a": 7.874, "c": 13.143}, "sites": [["Y", "4c", 0, 0, 0], ["Y", "16l", 0.1579, 0.6579, 0.1413], ["Cu", "8h", 0.3728, 0.8728, 0], ["Sn", "4a", 0, 0, 0.25]], "relaxed_in": "r²SCAN", "starting_structure": "a calculated one from the Alexandria database"}, "values": {"filled_shells": {"Y 4d": {"electrons_per_atom": 2.1, "centre_eV": -1.47, "lower_mark_eV": -3.9, "upper_mark_eV": -0.2}, "Cu 3d": {"electrons_per_atom": 9.7, "centre_eV": -3.25, "lower_mark_eV": -3.5, "upper_mark_eV": -2.8}, "Sn 5s": {"electrons_per_atom": 1.3, "centre_eV": -7.54, "lower_mark_eV": -7.8, "upper_mark_eV": -5.6}, "Sn 5p": {"electrons_per_atom": 3.3, "centre_eV": -2.1, "lower_mark_eV": -3.5, "upper_mark_eV": -0.7}}, "states_at_the_fermi_level_per_eV_per_atom": 0.9, "mean_states_per_eV_per_atom_in_ranges_from_the_fermi_level": {"−1.5 to 0 eV": 0.74, "−0.3 to 0 eV": 1.01, "0 to 0.3 eV": 0.79, "0 to 1.5 eV": 1.06}, "shares_at_the_fermi_level_percent": {"Y 4d": 74, "Sn 5p": 4, "Cu 3d": 3, "the rest": 19}, "states_at_the_fermi_level_per_eV_per_atom_of_its_element": {"Y 4d": 1.07, "Cu 3d": 0.091, "Sn 5s": 0.024, "Sn 5p": 0.28}}, "ground_state": {"method": "r²SCAN", "program": "our DFT code", "energy_above_hull_meV_per_atom": 23, "magnetic_order": "antiferromagnetic"}, "notes_on_the_results": {"notes": ["Within 1.5 eV of the Fermi level the density of states, per eV and atom and averaged over about 0.1 eV, is highest (1.64) at +0.85 eV. Within 1.5 eV of the Fermi level it is lowest (0.27) at the lower end of that range.", "The remaining notes are on the crystal's structure and ground state.", "DFT often gives a metal weak moments that the real one lacks, so this one's may not be real."]}, "run_times": {"this_property": ["Our DFT code, r²SCAN single point with density of states, 2 runs (32 atoms, 75 k-points, 405-point k-mesh for the density of states, spin-polarised): 2.6 to 6.3 min each on 16 vCPUs."]}}